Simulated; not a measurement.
{"formula": "MgTiO3", "space_group": "R-3", "property": "a U for most anions' p and metals' d shells, and the gap", "method": {"name": "ACBN0, starting from the crystal as relaxed in r²SCAN", "program": "Octopus 16.4; Quantum ESPRESSO 7.5", "run_in": "PBEsol+U by ACBN0", "as_run": ["Octopus calculated a U, less its J, for each shell below, from its own orbitals and occupations by ACBN0, self-consistently in PBEsol, without spin or spin–orbit coupling and with no atom moved."], "by_quantity": ["band gap: PBEsol with ACBN0's U's"], "in_general": "ACBN0 gives most anions' p shells and most metals' filled or filling d shells a U, from their Hartree–Fock energy, self-consistently in PBEsol without spin–orbit coupling. Its orbitals aren't orthogonalised, which can change gaps by 1 eV. A magnet starts from its ground state's order, and its orbitals' states aren't searched. On 67 crystals, four magnetic, our tests missed measured gaps by 0.5 eV on average, and by up to 2.4. Octopus calculates the U's and the bands, and Quantum ESPRESSO checks the gap with the same U's. Our own scripts read the gaps from them."}, "notes": ["Octopus calculated a U, less its J, for each shell below, from its own orbitals and occupations by ACBN0, self-consistently in PBEsol, without spin or spin–orbit coupling and with no atom moved.", "Hubbard U: Ti 3d 0.46 and O 2p 8.97 eV. No other shell gets one. A state counts towards a U by its share on that shell, so the U is smaller, often by half, where the shell's band mixes with another.", "The band edges were sought on the k-mesh, and at the ground state's own edges and nearest valleys."], "values": {"band_gap_by_ACBN0_in_eV": 4.85, "mean_U_of_the_most_electronegative_anion's_p_shell_by_ACBN0_in_eV": 9.0}, "structure": {"cell": {"a": 5.054, "c": 13.879}, "sites": [["Mg", "6c", 0, 0, 0.1454], ["Ti", "6c", 0, 0, 0.356], ["O", "18f", 0.0177, 0.3717, 0.92]], "relaxed_in": "r²SCAN", "starting_structure": "a measured one from the Crystallography Open Database"}, "notes_on_the_results": {"notes": ["Band gap: those U's give 4.85 eV (Quantum ESPRESSO, which checks it, gives 4.89 eV). It is indirect, and the least direct one is 4.94 eV. In plain PBEsol, on the same structure, the gap is 3.63 eV."]}, "run_times": {"this_calculation": ["Octopus, PBEsol ACBN0 self-consistent DFT+U ground state with a second run without U (10 atoms, 4×4×4 k-mesh, 30×32×30 real-space grid): 8.4 min on 16 vCPUs (AMD EPYC)."]}}